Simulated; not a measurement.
{"formula": "CaLaZn4", "space_group": "F-43m", "property": "optical response and colour of a metal", "method": {"name": "r²SCAN", "program": "dft", "known_error": "In our tests on 21 metals, its reflectance near 633 nm missed the measured one by 4 percentage points in the median, but by 19 to 28 in copper, TiN and AuAl₂, and in an earlier test by 38 in VN."}, "notes": ["The spectrum is that of independent particles, without local fields or spin–orbit coupling. The free electrons' damping isn't calculated, but taken as 0.1 eV. The transitions between bands are smeared by 0.1 eV, and their lifetimes, which would smooth peaks and dips, are left out.", "A reflectance is a flat surface's at normal incidence, and the colour is that of its mirror reflection in daylight. They and ε are means over polarisations. The film is free-standing and has that mean ε, and the sunlight is AM1.5G. The sphere is far smaller than the wavelength, and a value for a range is a mean over photon energy. The dip is the lowest clear local minimum from 390 to 750 nm, and its place is only rough.", "r²SCAN misplaces the f levels of La, so the transitions from or to them are unreliable.", "The lowest plasmon is taken as the first energy at which ε₁ rises through zero with an ε₂ under 2, or under 5 if that zero is sharp. The strongest peak of energy loss can lie far higher. Over 8 eV ε₁ often grazes zero, so the plasmon can be many eV wide, and another zero could have counted. Its energy hasn't been tested against measurement."], "caution": "The crystal's structure or ground state is in some doubt; see the notes after the results.", "structure": {"cell": {"a": 7.873}, "sites": [["Ca", "4a", 0, 0, 0], ["La", "4c", 0.25, 0.25, 0.25], ["Zn", "16e", 0.6244, 0.6244, 0.6244]], "relaxed_in": "r²SCAN", "starting_structure": "a calculated one from the Alexandria database"}, "values": {"unscreened_plasma_energy_of_free_electrons_eV": 4.28, "lowest_plasmon_eV": 11.71, "interband_onset_eV": null, "reflectance_percent": {"450 nm": 67, "550 nm": 72, "633 nm": 65, "650 nm": 67}, "permittivity_at_633_nm": {"ε1": -10, "ε2": 18}, "dip_in_reflectance": {"wavelength_nm": 630, "reflectance_percent": 65}, "interband_ε2": {"0.5 eV": 71, "0.75 eV": 38, "1 eV": 70, "1.25 eV": 66, "1.5 eV": 35, "2 eV": 19, "3 eV": 6.6, "5 eV": 7.3}, "plasmonic_quality_−ε1/ε2_at_633_nm": 0.58, "colour_CIELAB": {"L*": 87, "a*": -2, "b*": 2, "C*": 3}, "sunlight_absorbed_by_an_opaque_piece_percent": 29, "daylight_through_a_10_nm_film_percent": 25, "absorption_of_a_small_sphere_in_water_um2_per_um3": {"400 to 700 nm": 19, "700 to 1350 nm": 2.5}, "mean_interband_ε2_from_800_to_2500_nm": 56}, "ground_state": {"method": "r²SCAN", "program": "dft", "energy_above_hull_meV_per_atom": 52, "magnetic_order": "none"}, "notes_on_the_results": {"notes": ["The mean ε₁ first rises through zero at 0.76 eV, but with an ε₂ of 41 that is too damped to count as a plasmon. The lowest zero that is sharp, or has little loss, is the plasmon at 11.71 eV.", "Up to 8 eV, the mean ε₂ of the transitions between bands has local peaks of 82 at 1.1 eV and 8.0 at 5.2 eV. It is already over 1 at 0.3 eV, the lowest energy that is looked at, so no onset is given. A clear window, in which it stays under 1 just above the plasmon, is looked for only where the plasmon lies under 5 eV.", "Between 0.5 and 5 eV, a small sphere of it in water absorbs with its most prominent peak at 3.39 eV, where its cross-section for each volume is 76 μm² per μm³ and ε is −3.4 + 4.8i. The sphere's plasmon needs ε₁ near −3.5 and a small ε₂.", "The remaining notes are on the crystal's structure and ground state.", "Another structure of this formula, one from OQMD in space group Imm2, lies 52 meV per atom below the crystal."]}, "run_times": {"this_property": ["r²SCAN single point with independent-particle optics (6 atoms, 8×8×8 k-mesh, 91 bands, k·p interpolation between the k-points): 39 s on 4 vCPUs (Intel Xeon)."]}}